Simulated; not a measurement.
{"formula": "Ti2IrPd", "space_group": "P4/mmm", "property": "Bader charges", "method": {"name": "r²SCAN, with Bader's analysis of the density", "program": "our DFT code", "known_error": "In our tests on over 100 crystals, our DFT code's and VASP's mean charges of an element differed by 0.01 e in the median, and by about 0.3 e at most, in perchlorates, where our DFT code's match a calculation with all the electrons."}, "notes": ["A Bader charge is not an oxidation state: in a salt it's usually smaller, and in an alloy it also counts how the atoms share the space.", "Our own script averages the atoms' charges, and gives any maximum of the density on a bond between two like atoms of a non-metal or metalloid to those atoms.", "Electrons between the atoms, as in an electride, count as an atom's unless the density has a maximum there.", "The values leave out spin–orbit coupling."], "caution": "The crystal's structure or ground state is in some doubt; see the notes after the results.", "structure": {"cell": {"a": 2.874, "c": 7.363}, "sites": [["Ti", "2g", 0, 0, 0.2379], ["Ir", "1c", 0.5, 0.5, 0], ["Pd", "1d", 0.5, 0.5, 0.5]], "relaxed_in": "r²SCAN", "starting_structure": "a calculated one from the Alexandria database"}, "values": {"mean_charges_e": {"Ti": 1.4, "Ir": -1.64, "Pd": -1.16}, "mean_basin_volumes_Å3": {"Ti": 9.8, "Ir": 20.9, "Pd": 20.2}}, "ground_state": {"method": "r²SCAN", "program": "our DFT code", "energy_above_hull_meV_per_atom": 17, "magnetic_order": "antiferromagnetic"}, "notes_on_the_results": {"notes": ["The remaining notes are on the crystal's structure and ground state.", "DFT often gives a metal weak moments that the real one lacks, so this one's may not be real."]}, "run_times": {"this_property": ["Our DFT code, r²SCAN single point with Bader charges (4 atoms, 3,468 k-points, spin-polarised): 2.2 min on 4 vCPUs (AMD EPYC)."]}}